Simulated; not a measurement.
{"formula": "Na2ScGaI6", "space_group": "R3", "property": "Bader charges", "method": {"name": "r²SCAN+rVV10, with Bader's analysis of the density", "program": "our DFT code", "known_error": "In our tests on over 100 crystals, our DFT code's and VASP's mean charges of an element differed by 0.01 e in the median, and by about 0.3 e at most, in perchlorates, where our DFT code's match a calculation with all the electrons."}, "notes": ["A Bader charge is not an oxidation state: in a salt it's usually smaller, and in an alloy it also counts how the atoms share the space.", "Our own script averages the atoms' charges, and gives any maximum of the density on a bond between two like atoms of a non-metal or metalloid to those atoms.", "The values leave out spin–orbit coupling.", "The remaining notes are on the crystal's structure and ground state.", "The gap of a halide in r²SCAN+rVV10 is typically 25 to 35% too narrow, by our tests."], "values": {"mean_charges_e": {"Na": 0.86, "Sc": 1.81, "Ga": 0.58, "I": -0.69}, "mean_basin_volumes_Å3": {"Na": 10.1, "Sc": 11.6, "Ga": 24.2, "I": 51.2}}, "structure": {"cell": {"a": 7.739, "c": 21.189}, "sites": [["Na", "3a", 0, 0, 0], ["Na", "3a", 0, 0, 0.4884], ["Sc", "3a", 0, 0, 0.6762], ["Ga", "3a", 0, 0, 0.1844], ["I", "9b", 0.0186, 0.3662, 0.4193], ["I", "9b", 0.0316, 0.6673, 0.2602]], "relaxed_in": "r²SCAN+rVV10", "starting_structure": "a calculated one from the Alexandria database"}, "ground_state": {"method": "r²SCAN+rVV10", "program": "our DFT code", "energy_above_hull_meV_per_atom": 64, "magnetic_order": "none"}, "run_times": {"this_property": ["Our DFT code, r²SCAN+rVV10 single point with Bader charges (10 atoms, 100 k-points): 60 s on 4 vCPUs (Intel Xeon)."]}}